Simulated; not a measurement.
{"material": "amorphous SiO₂/largely crystalline HfO₂ with an oxide layer of 50% Al and 50% Bi", "family": "dipole layers between amorphous silica and largely crystalline hafnia", "design": {"dopant": "Bi", "codopant": "Al", "share": 50}, "added_cations_1e14_per_cm2": {"Al": 3.63, "Bi": 3.63}, "method": "Learned potentials made this structure. NEP89 quenched the two films, and PET-MAD relaxed them, and then, with every mass set to 25 u, melted the middle of the stack at 5000 K, held it at 3200 K for 4.5 ps, cooled it to 1400 K in 9 ps and then to 100 K, and relaxed it. r²SCAN at 500 eV (PAW, Γ point, dipole correction) then relaxed it for up to 12 steps, towards 0.12 eV/Å. Atoms tagged 0 stayed where the potentials put them, and those tagged 2 moved as one body. The undoped stacks' and crystalline oxides' values were calculated beforehand in the DFT code, with the same PAW files. A threshold shift is the vacuum step of a blank, which is the same stack with a layer of HfO₂, less this stack's.", "check_against_measurements": "This method missed its check: for six elements, differences between mean shifts were 0.32 V off, where 0.25 was allowed and predicting no change gives 0.44. That supports a large change's direction, and not its size. The other quantities are unchecked. Measured with Al alone, in other stacks: +40 mV for each 10¹⁴/cm² (Suarez-Segovia et al., IEEE Electron Device Letters), and +0.12 V for 0.56 nm of its oxide (Zheng et al., IEEE Transactions on Electron Devices, 2022). No measured shift was compared for Bi.", "limits": "There is no silicon channel, gate metal or fixed charge, and the layer was put at the interface by hand. The potentials have no explicit long-range electrostatics. PET-MAD's energies favour large dipoles more than r²SCAN's do, so it probably exaggerates differences between layers. The slab's free faces can set its gap. The melt's height is fixed by an assumed volume for each oxide, which the added thickness mostly repeats.", "note": "This is one small glass. Its step scatters from glass to glass by 0.6 to 1.2 V, depending on the layer, so only the mean of many is a prediction. A state's shares are as the DFT code divides it among the atoms, and another division would give other shares.", "zero_of_the_shifts": "The blank only adds HfO₂ to HfO₂, which should shift nothing, yet its vacuum step lies 0.26 ± 0.05 V from that of the stack with no layer, for an unknown cause. So the zero of these shifts is unsure by about that much, and those from the blank were mostly more negative than the measured ones.", "threshold_shift_of_all_cells_V": {"mean": -0.333, "standard_error": 0.073, "cells": 126, "mean_from_the_stack_with_no_layer": -0.07}, "r2SCAN": {"vacuum_step_hafnia_less_silica_eV": -0.547, "slab_gap_eV": 3.054, "highest_filled_state_shares": {"O": 0.96, "Si": 0.0, "Hf": 0.04, "Bi": 0.0, "Al": 0.0}, "lowest_empty_state_shares": {"O": 0.42, "Si": 0.01, "Hf": 0.03, "Bi": 0.5, "Al": 0.03}, "threshold_shift_V": -1.359, "largest_force_left_eV_per_angstrom": 0.653, "dopants": {"Al": {"effective_coordination_number": 3.91, "oxygen_bond_angstrom": 1.794, "share_of_its_oxygens_on_Si": 0.23, "share_of_its_oxygens_on_Hf": 0.54}, "Bi": {"effective_coordination_number": 4.43, "oxygen_bond_angstrom": 2.277, "share_of_its_oxygens_on_Si": 0.29, "share_of_its_oxygens_on_Hf": 0.57}}, "Si_O_Si_bridges": 42, "oxygens_on_one_Si": 12, "O_O_bonds": 0}, "structure_from_the_learned_potentials": {"cell_angstrom": [10.5, 10.5, 29.0], "elements": "O O O O O Si O Si O O O O Si O Si O Si O Si O O O O Si O Si Si Si O Si O O O Si O Si Si O Si Si O O Si O O Si O Si O O O O O O O Si Si O O O O Si O O O O O O Si O O Si O Hf O O O O Hf Hf O O Hf O O Hf O O Hf O Hf O O O O O Hf O Hf O O O O O O O Hf O O O Hf Hf Hf O O Hf O Hf Hf O O O Hf Hf Hf O O O O O O Hf Hf Hf O O Hf O O O O O O Hf Bi O Al O O O O O O O Bi Bi Bi O Al O Al O O Al", "tags": "00010111010101100110000000010110111000000010110111001100010111111011110112222121121122112121222212112222122121122112121222111122211211121111121211111111111111111111", "positions_angstrom": [[1.98, 3.914, 7.828], [7.871, 2.614, 7.946], [5.545, 5.747, 6.45], [5.533, 8.386, 10.371], [4.013, 0.08, 5.87], [1.709, 1.183, 19.096], [4.158, 6.38, 9.318], [2.049, 4.336, 11.135], [9.98, 6.447, 5.068], [3.848, 6.528, 14.105], [4.756, 4.007, 8.218], [7.795, 2.347, 15.198], [0.583, 4.335, 8.558], [7.459, 9.729, 9.173], [2.415, 1.436, 11.904], [0.914, 9.46, 8.808], [7.845, 2.907, 6.331], [2.024, 5.356, 12.401], [2.293, 10.147, 9.294], [8.814, 4.104, 5.81], [8.344, 1.584, 5.496], [6.611, 7.559, 8.127], [1.002, 4.284, 5.414], [5.262, 9.753, 6.486], [1.362, 9.98, 6.294], [8.335, 0.04, 6.018], [10.143, 5.045, 5.909], [7.705, 0.117, 10.487], [5.351, 8.254, 5.863], [2.743, 6.697, 12.92], [8.176, 9.622, 11.688], [2.798, 0.661, 8.122], [7.936, 4.979, 12.522], [5.651, 1.465, 12.209], [1.558, 4.275, 16.413], [9.176, 7.733, 5.707], [5.084, 4.227, 6.648], [10.095, 8.07, 7.004], [2.203, 3.553, 6.24], [0.196, 9.522, 7.359], [6.27, 3.27, 6.08], [4.989, 9.603, 8.073], [1.409, 1.072, 14.729], [9.394, 0.018, 7.273], [8.86, 1.16, 10.07], [4.674, 4.85, 9.609], [2.123, 1.965, 5.935], [4.064, 7.7, 10.25], [4.015, 1.52, 12.135], [3.58, 7.351, 11.722], [6.756, 10.362, 6.357], [8.835, 9.25, 5.089], [1.579, 0.743, 13.126], [6.101, 0.491, 13.427], [10.26, 2.956, 8.73], [2.582, 0.539, 6.522], [6.294, 7.138, 6.58], [3.098, 8.806, 9.642], [7.734, 7.048, 5.899], [1.708, 7.77, 13.542], [8.203, 3.597, 10.368], [7.123, 4.136, 11.464], [6.018, 4.918, 10.512], [3.528, 4.175, 10.526], [2.098, 0.491, 10.641], [10.331, 5.324, 7.511], [6.273, 2.959, 12.244], [0.984, 4.895, 10.033], [8.784, 2.58, 9.278], [0.048, 2.011, 15.084], [3.7, 4.014, 5.832], [6.152, 8.85, 8.947], [9.078, 10.152, 14.118], [1.785, 7.45, 22.404], [5.282, 0.767, 23.932], [0.034, 1.08, 22.105], [5.281, 3.574, 23.87], [2.879, 1.764, 18.117], [8.785, 2.2, 22.399], [7.286, 8.84, 19.83], [2.663, 1.911, 15.18], [1.782, 0.767, 23.927], [2.07, 5.919, 17.71], [6.916, 10.488, 18.617], [5.286, 8.827, 23.878], [5.285, 7.451, 22.408], [1.648, 7.47, 16.384], [4.759, 4.15, 15.412], [3.535, 10.115, 23.503], [1.677, 7.82, 20.329], [0.036, 10.117, 23.501], [5.552, 5.158, 19.994], [3.534, 1.081, 22.112], [8.785, 6.014, 23.929], [5.28, 6.013, 23.931], [7.038, 8.859, 21.926], [5.275, 1.14, 18.512], [0.034, 6.333, 22.11], [8.735, 1.158, 18.536], [5.343, 7.912, 20.202], [1.783, 6.013, 23.925], [3.534, 6.334, 22.109], [1.781, 3.574, 23.864], [7.034, 6.335, 22.116], [2.044, 10.33, 19.974], [3.528, 3.603, 21.914], [0.032, 4.863, 23.494], [8.896, 10.226, 19.969], [0.034, 8.854, 21.923], [7.161, 2.497, 18.082], [10.285, 3.825, 19.743], [3.53, 4.864, 23.495], [5.283, 2.199, 22.402], [6.709, 4.968, 17.625], [10.316, 8.208, 18.172], [7.036, 10.117, 23.507], [1.347, 2.392, 20.117], [1.783, 2.199, 22.396], [5.272, 6.347, 18.492], [1.787, 8.825, 23.873], [8.783, 3.575, 23.868], [0.029, 3.605, 21.911], [6.58, 3.456, 16.234], [10.21, 9.042, 16.427], [0.133, 9.148, 19.895], [3.408, 7.227, 18.538], [7.032, 3.608, 21.916], [7.034, 1.084, 22.118], [8.786, 8.826, 23.881], [3.726, 4.794, 17.825], [4.267, 9.945, 18.486], [7.032, 4.864, 23.5], [6.924, 3.803, 19.77], [3.447, 8.761, 19.842], [8.602, 4.929, 19.678], [8.789, 0.768, 23.929], [3.336, 3.157, 16.594], [0.755, 5.364, 18.977], [5.465, 2.206, 20.168], [7.025, 7.505, 18.303], [8.76, 2.394, 20.22], [3.543, 8.857, 21.922], [0.339, 0.512, 18.451], [8.785, 7.453, 22.409], [8.67, 6.313, 17.665], [1.69, 2.868, 11.693], [8.965, 1.112, 15.175], [8.908, 7.76, 15.901], [6.865, 5.589, 14.91], [6.281, 0.813, 10.84], [4.83, 7.015, 16.372], [1.176, 10.108, 15.385], [5.111, 2.101, 16.747], [8.89, 7.748, 20.316], [3.303, 8.343, 15.557], [7.23, 9.192, 13.541], [10.371, 8.713, 12.724], [9.911, 3.042, 17.776], [10.414, 3.628, 16.129], [9.039, 7.283, 13.31], [8.434, 5.671, 14.07], [9.418, 4.81, 15.308], [8.988, 0.186, 16.673], [5.167, 5.831, 15.113]]}, "structure_after_r2SCAN": {"cell_angstrom": [10.5, 10.5, 29.0], "elements": "O O O O O Si O Si O O O O Si O Si O Si O Si O O O O Si O Si Si Si O Si O O O Si O Si Si O Si Si O O Si O O Si O Si O O O O O O O Si Si O O O O Si O O O O O O Si O O Si O Hf O O O O Hf Hf O O Hf O O Hf O O Hf O Hf O O O O O Hf O Hf O O O O O O O Hf O O O Hf Hf Hf O O Hf O Hf Hf O O O Hf Hf Hf O O O O O O Hf Hf Hf O O Hf O O O O O O Hf Bi O Al O O O O O O O Bi Bi Bi O Al O Al O O Al", "tags": "00010111010101100110000000010110111000000010110111001100010111111011110112222121121122112121222212112222122121122112121222111122211211121111121211111111111111111111", "positions_angstrom": [[1.98, 3.914, 7.828], [7.871, 2.614, 7.946], [5.545, 5.747, 6.45], [5.525, 8.375, 10.356], [4.013, 0.08, 5.87], [1.438, 1.838, 18.916], [4.123, 6.457, 9.208], [1.996, 4.485, 11.12], [9.98, 6.447, 5.068], [3.446, 6.849, 14.136], [4.756, 4.007, 8.218], [7.612, 2.83, 15.028], [0.583, 4.335, 8.558], [7.45, 9.742, 9.229], [2.368, 1.57, 11.86], [0.914, 9.46, 8.808], [7.845, 2.907, 6.331], [1.845, 5.52, 12.364], [2.269, 10.191, 9.324], [8.814, 4.104, 5.81], [8.344, 1.584, 5.496], [6.611, 7.559, 8.127], [1.002, 4.284, 5.414], [5.262, 9.753, 6.486], [1.362, 9.98, 6.294], [8.335, 0.04, 6.018], [10.143, 5.045, 5.909], [7.623, 0.174, 10.539], [5.351, 8.254, 5.863], [2.534, 6.918, 12.788], [8.066, 9.758, 11.789], [2.798, 0.661, 8.122], [7.887, 5.104, 12.423], [5.615, 1.566, 12.213], [1.258, 4.845, 16.199], [9.176, 7.733, 5.707], [5.084, 4.227, 6.648], [10.095, 8.07, 7.004], [2.203, 3.553, 6.24], [0.196, 9.522, 7.359], [6.27, 3.27, 6.08], [4.989, 9.603, 8.073], [1.246, 1.629, 14.629], [9.394, 0.018, 7.273], [8.799, 1.212, 10.108], [4.635, 4.934, 9.56], [2.123, 1.965, 5.935], [4.052, 7.716, 10.233], [3.958, 1.608, 12.069], [3.618, 7.248, 11.679], [6.756, 10.362, 6.357], [8.835, 9.25, 5.089], [1.497, 0.993, 13.13], [6.082, 0.729, 13.487], [10.26, 2.956, 8.73], [2.582, 0.539, 6.522], [6.294, 7.138, 6.58], [3.085, 8.882, 9.745], [7.734, 7.048, 5.899], [1.571, 8.152, 13.116], [8.198, 3.697, 10.314], [7.077, 4.246, 11.366], [6.003, 5.041, 10.406], [3.486, 4.346, 10.532], [1.976, 0.565, 10.643], [10.331, 5.324, 7.511], [6.218, 3.085, 12.126], [0.943, 4.995, 9.985], [8.77, 2.609, 9.287], [-0.159, 2.538, 14.89], [3.7, 4.014, 5.832], [6.16, 8.857, 8.953], [9.231, 10.521, 14.087], [1.488, 8.109, 22.248], [4.986, 1.426, 23.776], [-0.262, 1.739, 21.949], [4.985, 4.233, 23.713], [2.57, 2.446, 17.893], [8.489, 2.858, 22.243], [6.994, 9.479, 19.666], [2.45, 2.6, 14.898], [1.486, 1.426, 23.771], [1.754, 6.554, 17.423], [6.644, 11.156, 18.436], [4.99, 9.486, 23.722], [4.989, 8.11, 22.252], [1.284, 8.055, 16.058], [4.744, 4.708, 15.157], [3.239, 10.774, 23.347], [1.382, 8.454, 20.167], [-0.26, 10.776, 23.345], [5.336, 5.754, 19.519], [3.238, 1.74, 21.955], [8.489, 6.673, 23.773], [4.984, 6.672, 23.775], [6.742, 9.518, 21.77], [4.975, 1.763, 18.382], [-0.262, 6.992, 21.953], [8.479, 1.782, 18.358], [5.047, 8.522, 20.024], [1.487, 6.672, 23.769], [3.238, 6.993, 21.953], [1.484, 4.233, 23.708], [6.738, 6.994, 21.96], [1.784, 10.971, 19.775], [3.232, 4.262, 21.758], [-0.264, 5.522, 23.338], [8.606, 10.856, 19.797], [-0.262, 9.513, 21.767], [6.88, 3.203, 17.966], [10.027, 4.46, 19.559], [3.234, 5.523, 23.339], [4.987, 2.858, 22.246], [6.459, 5.801, 16.915], [10.092, 8.885, 17.969], [6.739, 10.776, 23.351], [1.081, 3.044, 19.948], [1.487, 2.858, 22.24], [4.981, 7.059, 18.126], [1.491, 9.484, 23.717], [8.487, 4.234, 23.712], [-0.267, 4.264, 21.755], [6.39, 3.884, 16.094], [10.037, 9.659, 16.21], [-0.143, 9.794, 19.719], [3.096, 7.882, 18.271], [6.736, 4.267, 21.76], [6.738, 1.743, 21.962], [8.49, 9.485, 23.725], [3.478, 5.522, 17.413], [4.01, 10.594, 18.404], [6.736, 5.523, 23.344], [6.651, 4.372, 19.708], [3.158, 9.359, 19.678], [8.286, 5.528, 19.374], [8.493, 1.427, 23.772], [3.129, 3.802, 16.323], [0.516, 5.96, 18.76], [5.173, 2.831, 20.042], [6.759, 8.159, 18.12], [8.496, 3.029, 20.064], [3.247, 9.516, 21.766], [0.043, 1.17, 18.334], [8.489, 8.112, 22.253], [8.358, 6.902, 17.462], [1.645, 2.997, 11.614], [8.766, 1.576, 14.929], [8.445, 8.531, 15.776], [6.601, 6.805, 14.179], [6.199, 0.886, 10.823], [4.656, 7.768, 16.074], [1.148, 10.799, 15.531], [4.837, 2.664, 16.596], [8.591, 8.394, 20.145], [2.955, 8.856, 15.098], [7.226, 9.126, 14.006], [10.099, 9.29, 12.401], [9.643, 3.63, 17.614], [10.12, 4.158, 15.94], [8.96, 7.711, 13.238], [8.23, 6.112, 13.789], [8.999, 5.33, 15.208], [8.787, 0.777, 16.505], [5.041, 6.443, 14.937]]}, "run_times": ["melt and quench of 2 cells with the learned potential PET-MAD, 64 runs (164 atoms): 3,528 to 5,524 s each on 4 vCPUs (AMD EPYC).", "r²SCAN relaxation, 128 runs (164 atoms): 132 to 892 s each on 16 vCPUs (AMD EPYC, Intel Xeon).", "HSE06 single point, 4 runs (164 atoms): 434 to 742 s each on 16 vCPUs (AMD EPYC, Intel Xeon)."]}